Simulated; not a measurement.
{"formula": "TmMo2O7F", "space_group": "P2/c", "property": "electric field gradients and quadrupole couplings", "method": {"name": "r²SCAN", "program": "our DFT code", "known_error": "In our tests on 74 crystals, 83 quadrupole couplings of various elements lay typically 10% from the measured ones, and within 25% four times in five, though small ones can be far off."}, "notes": ["The gradients are for atoms at rest. Vzz is the tensor's principal value of largest size. A coupling is the size of eQVzz/h, for the isotope's tabulated quadrupole moment Q (Stone, IAEA, INDC(NDS)-0833, 2021). A site's number counts its element's sites in the structure's order.", "Any hyperfine field from the 4f moments of Tm is left out.", "The remaining notes are on the crystal's structure and ground state.", "Tm is calculated as trivalent, with its 4f electrons held in the core, so their moment and levels are left out. Its PAW file is pslibrary's, regenerated with an added f projector that was set by agreement with VASP.", "Tm's empty 4f level may really lie below the conduction band, and narrow the gap.", "The gap in r²SCAN is usually too narrow, unless a real 4f level lies inside it."], "caution": "Some of these results are doubtful; see the notes after them.", "structure": {"cell": {"a": 4.211, "b": 6.498, "c": 11.312, "beta": 90.44}, "sites": [["Tm", "2e", 0, 0.2069, 0.25], ["Mo", "4g", 0.0978, 0.3264, 0.5938], ["O", "2e", 0, 0.5614, 0.25], ["O", "4g", 0.0007, 0.3488, 0.0663], ["O", "4g", 0.0174, 0.0715, 0.6292], ["O", "4g", 0.4976, 0.3397, 0.9033], ["F", "2f", 0.5, 0.206, 0.25]], "relaxed_in": "r²SCAN", "starting_structure": "a calculated one from the Open Quantum Materials Database"}, "values": {"sites": {"Tm": {"Vzz_1e21_V_per_m2": null}, "Mo": {"Vzz_1e21_V_per_m2": 11.2, "asymmetry": 0.86, "isotope": "95Mo", "quadrupole_coupling_size_MHz": 5.96, "highest_NQR_line_MHz": 1.61}, "O1": {"Vzz_1e21_V_per_m2": 7.07, "asymmetry": 0.25, "Vzz_axis": "at 22° to its shortest bond (to Mo)", "isotope": "17O", "quadrupole_coupling_size_MHz": 4.37, "highest_NQR_line_MHz": 1.3}, "O2": {"Vzz_1e21_V_per_m2": -3.96, "asymmetry": 0.56, "Vzz_axis": "at 85° to its shortest bond (to Mo)", "isotope": "17O", "quadrupole_coupling_size_MHz": 2.45, "highest_NQR_line_MHz": 0.698}, "O3": {"Vzz_1e21_V_per_m2": -3.09, "asymmetry": 0.84, "Vzz_axis": "along a", "isotope": "17O", "quadrupole_coupling_size_MHz": 1.91, "highest_NQR_line_MHz": 0.519}, "O4": {"Vzz_1e21_V_per_m2": -2.2, "asymmetry": 0.22, "Vzz_axis": "at 84° to its shortest bond (to Mo)", "isotope": "17O", "quadrupole_coupling_size_MHz": 1.36, "highest_NQR_line_MHz": 0.405}, "F": {"Vzz_1e21_V_per_m2": 2.95, "asymmetry": 0.05}}}, "ground_state": {"method": "r²SCAN", "program": "our DFT code", "energy_above_hull_meV_per_atom": 0, "magnetic_order_without_4f_moments": "none"}, "notes_on_the_results": {"notes": ["In 10²¹ V/m², Vzz comes out as −9.04 (asymmetry 0.26) at Tm. That isn't given as a value, since the 4f electrons are frozen as a round shell, which leaves out their own gradient.", "By Löwdin's projections, O1's p orbital along the axis of Vzz holds 1.52 electrons, and the two across it 1.71 each on average; O2's p orbital along the axis of Vzz holds 1.71 electrons, and the two across it 1.60 each on average; O3's p orbital along the axis of Vzz holds 1.64 electrons, and the two across it 1.55 each on average. These counts move charge from anions to cations, so they compare only between sites with like neighbours, and to about 0.03 electron. In our tests an imbalance of under 0.2 electron followed the gradient poorly.", "Where the asymmetry is near 1, Vzz's sign and axis say little."]}, "run_times": {"this_property": ["Our DFT code, r²SCAN single point with electric field gradients (22 atoms, 120 k-points): 6 s on 16 vCPUs (AMD EPYC).", "Our DFT code, r²SCAN single point (22 atoms, 120 k-points): 21 s on 16 vCPUs (Intel Xeon).", "Together these used 7.2 vCPU-minutes."]}}